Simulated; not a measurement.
{"formula": "BaCu2AlS4", "space_group": "I222", "property": "orbital make-up of the electronic states", "method": {"name": "r²SCAN, with Löwdin's projections of the states", "program": "our DFT code", "known_error": "In our tests on 61 crystals, our DFT code and VASP agreed within 0.05 eV on a centre and 1 point on a share nine times in ten, but another choice of orbitals often changes a share by 10 to 60% of itself, and typically moves a centre by 0.1 eV, or by 0.3 for an early metal's d and 0.7 for a metal's p."}, "notes": ["Our DFT code projects the states on free atoms' orbitals, made orthogonal by Löwdin's method, and our own script averages over energy, so counts and shares are approximate.", "A shell's centre is the mean energy of the middle 80% of its filled states, over all its element's atoms, and its marks are the means around their 10% and 90% points. Its count includes its share of the bonds, so a formally empty shell has one too.", "Energies are from the Fermi level, and states are counted down to −12 eV, or −17 for Ba 5p, Al 3p and S 3p. A shell may have gaps between its marks, so its centre is a mean and needn't be a level. Weight in a distant band can pull a mark far out, and the centre too.", "Densities of states are of both spins, and are converged to about 5%, except beside narrow peaks and in dips. Those at the Fermi level are averaged over about 0.1 eV, so beside a steep edge they take in its tail.", "The rest of the states lies in shells that aren't named, such as most elements' outer s, or in no orbital, as between the atoms. Most metals' empty p shells aren't projected on, so their neighbours' counts and shares take in part of that weight.", "The empty d shell of Ba is projected on for the shares, and not for the counts.", "The d shell of Ba is wide enough to take in part of the neighbours' states, so its weight at the Fermi level can be too high.", "These states are calculated without spin–orbit coupling, which would split Ba 5p."], "caution": "The crystal's structure or ground state is in some doubt; see the notes after the results.", "structure": {"cell": {"a": 6.259, "b": 7.127, "c": 7.968}, "sites": [["Ba", "2a", 0, 0, 0], ["Cu", "4j", 0, 0.5, 0.1593], ["Al", "2c", 0, 0, 0.5], ["S", "8k", 0.2149, 0.1784, 0.3382]], "relaxed_in": "r²SCAN", "starting_structure": "a calculated one from the Alexandria database"}, "values": {"filled_shells": {"Ba 5p": {"electrons_per_atom": 6.0, "centre_eV": -11.91, "lower_mark_eV": -13.0, "upper_mark_eV": -11.2}, "Cu 3d": {"electrons_per_atom": 9.6, "centre_eV": -2.06, "lower_mark_eV": -3.4, "upper_mark_eV": -1.0}, "Al 3p": {"electrons_per_atom": 1.7, "centre_eV": null, "lower_mark_eV": null, "upper_mark_eV": -1.9}, "S 3p": {"electrons_per_atom": 5.0, "centre_eV": -2.43, "lower_mark_eV": -4.7, "upper_mark_eV": -0.7}}, "states_at_the_fermi_level_per_eV_per_atom": 0.11, "mean_states_per_eV_per_atom_in_ranges_from_the_fermi_level": {"−1.5 to 0 eV": 1.06, "−0.3 to 0 eV": 0.32, "0 to 0.3 eV": 0.27, "0 to 1.5 eV": 0.083}, "shares_at_the_fermi_level_percent": {"S 3p": 48, "Cu 3d": 39, "Ba 5d": 1, "Al 3p": 1, "the rest": 11}, "states_at_the_fermi_level_per_eV_per_atom_of_its_element": {"Ba 5d": 0.007, "Cu 3d": 0.17, "Al 3p": 0.005, "S 3p": 0.1}}, "ground_state": {"method": "r²SCAN", "program": "our DFT code", "energy_above_hull_meV_per_atom": 78, "magnetic_order": "antiferromagnetic", "kind_of_order_is_decided_in_this_method": false}, "notes_on_the_results": {"notes": ["Part of Al 3p lies far down, among the s bands, which pull its lower mark down to −12.8 eV, and can pull its centre too, which comes out at −6.86 eV, so neither is given as a value.", "Within 1.5 eV of the Fermi level the density of states, per eV and atom and averaged over about 0.1 eV, is highest (2.03) at the lower end of that range. Within 1.5 eV of the Fermi level it is lowest (0.000) at the upper end of that range.", "The remaining notes are on the crystal's structure and ground state.", "The magnetic order is undecided, since the lowest states are too close to rank with confidence. DFT often gives a metal weak moments that the real one lacks, so this one's may not be real.", "The ground state's bands, in r²SCAN, touch or overlap only slightly, and that functional can close a real gap."]}, "run_times": {"this_property": ["Our DFT code, r²SCAN single point with density of states, 2 runs (16 atoms, 150 k-points, 891-point k-mesh for the density of states, spin-polarised): 92 to 98 s each on 16 vCPUs (AMD EPYC).", "Of these, the runs added for the analysis of the shells (methods run: r²SCAN) used 25 vCPU-minutes.", "Of these, the runs added for the analysis of the Fermi level (methods run: r²SCAN) used 26 vCPU-minutes.", "A calculation may also rest on runs that weren't added for it."]}}